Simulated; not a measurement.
{"property": "capture of carriers at a defect's level", "host": "Hf₀.₅Zr₀.₅O₂ in hafnia's polar orthorhombic form, with Hf and Zr in alternate (001) planes", "formula": "HfZrO4", "space_group": "Pc", "defect": "Sr on a site of Hf next to an interstitial H", "symbol": "Sr_Hf–H_i", "level": "(-2/-3)", "series": ["Capture at the levels of Sr_Hf–H_i in Hf₀.₅Zr₀.₅O₂ in hafnia's polar orthorhombic form, with Hf and Zr in alternate (001) planes", "Capture at the (-2/-3) level of Sr_Hf in Hf₀.₅Zr₀.₅O₂ in hafnia's polar orthorhombic form, with Hf and Zr in alternate (001) planes, alone and with a neighbouring defect", "Capture at the (-2/-3) level of H_i in Hf₀.₅Zr₀.₅O₂ in hafnia's polar orthorhombic form, with Hf and Zr in alternate (001) planes, alone and with a neighbouring defect"], "method": "Every value is calculated by DFT, and not measured, in our plane-wave PAW DFT code. Each is under its method's name: the screened hybrid HSE06; DD-r²SCAN, which is r²SCAN with a share of 1/ε∞ = 0.205 of unscreened exact exchange; the middle-range hybrid HISS; or plain r²SCAN, whose gap is too narrow. The cell has 144 sites, on r²SCAN's lattice, with one mean-value k-point and smooth cutoffs centred on 510 eV (HSE06 and HISS) and 540 eV (DD-r²SCAN and r²SCAN). Each charge's start came from a search of many sites, shapes and spins in r²SCAN and HSE06, on an earlier build. HSE06 relaxed those starts. To find two states that a downhill path joins, one charge's structure is then given the other charge and relaxed. Each method relaxed both states at those spins, and followed each along the line through the minima, with closed shells kept unpolarised. Lower electronic states were searched for at both minima's structures, and not at the other points. The points take a looser SCF tolerance than the default, which moved a test's energy by under 0.2 meV. Where the carrier leaves its orbital on the defect, the difference of the two curves is extended as a straight line. Levels have Kumagai and Oba's correction (Phys. Rev. B 89, 195205), and count from that method's own band edges. The ions beyond the cell are added, as a second vibration that a point charge displaces, to the relaxation energies, Huang–Rhys factors, light, barriers and cross-sections. Cross-sections follow Alkauskas, Yan and Van de Walle (Phys. Rev. B 90, 075202), on each method's anharmonic curves. All take HSE06's electron–phonon coupling with the bands within 26 meV of the edge, uncorrected for the cell's charge, and a point charge's Sommerfeld factor at HSE06's harmonic mean mass. That analysis is by our own code. There is no spin–orbit coupling, dispersion term, vibrational entropy or narrowing of the gap by vibrations.", "lab_check": {"result": "This kind missed most of the marks that were set before it was compared with measurements. Only its levels passed. The figures are HSE06's, mostly for Si, Ge and GaN, and no gate oxide or silicon nitride was checked.", "levels": "Passed in HSE06 and DD-r²SCAN, and missed in the other two. 55 of 57 were found, and missed by 0.13 eV on average (10% of the gap), and by up to 0.67. DD-r²SCAN's missed by 0.13, HISS's by 0.18 and r²SCAN's by 0.28. Differences within a host missed by 0.14 eV, which is 90% of their mean size, though those over 0.2 eV had the right sign in 93% of pairs. The only three in oxides (Ga₂O₃ and ZnO) were all about 0.4 eV too shallow (34 to 71% of their depth). HSE06's gaps of GaN and AlN are 8% too narrow, and the other hybrids' 5 to 16% too wide. Oxides' gaps may be further off.", "relaxation_energies": "Missed. 20 were too large by 0.17 eV on average (53% of the measured mean), as an offset and not a factor, and the other hybrids' were larger still. In GaN about 0.07 eV of that comes from how the measured ones are defined. Changes within a host were good to 28%, and those over 0.1 eV had the right sign in 96% of pairs. Ten phonon energies were 37% too low, largely as they leave out the ions beyond the cell.", "light": "Missed. All 16 energies were too low, by 0.45 eV on average (17%; DD-r²SCAN's missed by 12% and HISS's by 11%) and by up to 1.3 in ZnO, though changes over 0.2 eV within a host all had the right sign. Ten widths in GaN were within 11% on average, but their order was unreliable.", "cross_sections": "Missed badly. 30 of 44 got a value. The 16 that release under three times their relaxation energy were off by a median factor of 10, and by up to 10⁵. The other 14 were off by a median factor of about 6,000, and by up to 10¹⁰ or more, nearly all too low, as were all 7 at attractive centres.", "barriers": "Missed. The cross-sections' own had a value for only 11, which missed by 0.02 eV on average, or as much as their size. Of the 16 classical barriers on the curves, 8 were under 0.1 eV, and the rest were 0.12 to 2.3 eV. So a high barrier or a small cross-section here doesn't show that the real capture is slow."}, "known_error": "A random sample, of 69 levels of 25 defects, was repeated in HSE06 in a cell about twice as large, at one k-point. In gaps over 2 eV the levels moved by 0.3% of the gap on average, the relaxation energies by 1.5% of their mean and the barriers by 5% of theirs. In narrower gaps those were 1.3%, 7% and 27%, the last mostly in a few cases. Cross-sections typically moved under twofold, but at worst by over 10⁵ (in Ge). By the later, fuller set of those repeats, about one in nine distances between the minima, and one in seven Huang–Rhys factors, moved by 10% or more. Searching 26 crossings in all coordinates changed their barriers by about 20% of their mean, and lowered 5 by over 0.1 eV. In a small cell, VASP's HSE06 repeated 172 sums of the two relaxation energies to 0.3% of their mean in the wider gaps, and to 0.5% in the narrower. In one more it ended in another electronic state, and was 55% higher. A barrier that rests on an extended curve is rough. Searching 61 defects again, with three times the random moves, found a lower state at 7 of their 183 stable charges (4%).", "definitions": "Q is the mass-weighted distance along the straight line from the higher charge's minimum (x = 0) to the lower's (x = 1). A charge's relaxation energy is its energy at the other's structure above its own minimum. Its phonon energy is from the cell's curvature along Q about that minimum, and its Huang–Rhys factor counts the phonons in its relaxation. A barrier on the curves is the least classical energy at which the two states meet, with the carrier at its band's edge. Tunnelling or a crossing off the line can make a real activation energy far lower, and a repulsive centre's field adds to it. Marcus's is (released − λ)²/4λ, for the mean relaxation energy λ, where the two are within twofold. A capture is inverted if it releases more than the final charge's relaxation energy. Light's energies are vertical ones, between the level and that band's edge. They're given where they lie in the gap and both charges keep the carrier on the defect, and don't show that it glows. A width is at half height, for a Gaussian. It takes one vibration along the line for all those in the cell, and so is narrower than they would give wherever soft and stiff ones both take part. A cross-section is for direct capture by many phonons alone, into one final structure, and is the coefficient over √(3kT/m), with the density-of-states mass. It leaves out capture through excited or hydrogen-like states, other vibrations, Auger capture and light, so a real one can be far larger. The carrier is taken to be in its band, though many oxides trap holes by themselves. A host's atom between the sites, with an empty site beside it, has sometimes just swung aside by about 1 Å, with its bonds whole. A small v is a vacancy.", "notes_with_values_in_HSE06_unless_they_name_another_method": ["In this host HSE06 traps a hole with no defect, about 0.35 eV from its band's edge. So a defect binds one only by as much as its level is deeper than that.", "Some of these results are doubtful; see the notes after them."], "band_gap_eV": {"HSE06": 5.62, "DD-r²SCAN": 6.33, "HISS": 6.49, "r²SCAN": 4.47}, "level_above_valence_band_eV": {"HSE06": 2.49, "DD-r²SCAN": 2.81, "HISS": 3.05, "r²SCAN": 1.7}, "distance_between_the_minima_u½Å": {"HSE06": 6.35, "DD-r²SCAN": 6.45, "HISS": 6.46, "r²SCAN": 6.46}, "longest_move_of_an_atom_Å": {"HSE06": 0.75, "DD-r²SCAN": 0.77, "HISS": 0.78, "r²SCAN": 0.77}, "part_of_each_relaxation_energy_from_ions_beyond_the_cell_eV": 0.29, "states": [{"charge": -2, "net_spin_μB": 1, "structure_in_HSE06": "One H lies between the sites, with 1 O at 1.01 Å. One Sr lies on a 7-fold site of Hf, with 7 O at 2.30 to 2.45 Å and 1 H at 2.35 Å. Those two atoms are 2.35 Å apart.", "relaxation_energy_eV": {"HSE06": 1.77, "DD-r²SCAN": 1.79, "HISS": 2.0, "r²SCAN": 1.42}}, {"charge": -3, "net_spin_μB": 0, "structure_in_HSE06": "One H lies between the sites, with 1 Zr at 2.02 Å, 1 Hf at 2.06 Å, 4 O at 2.20 to 2.32 Å and 1 Sr at 2.40 Å. One Sr lies on a 7-fold site of Hf, with 7 O at 2.34 to 2.52 Å and 1 H at 2.40 Å. Those two atoms are 2.40 Å apart. Of the host's other atoms, these have drawn together: Zr–O from 3.23 to 2.23 Å.", "relaxation_energy_eV": {"HSE06": 3.74, "DD-r²SCAN": 3.98, "HISS": 4.2}}], "electron_capture": {"reaction": "Sr_Hf–H_i(-2) + e⁻ → Sr_Hf–H_i(-3)", "centre": "repulsive", "energy_released_eV": {"HSE06": 3.12, "DD-r²SCAN": 3.52, "HISS": 3.44, "r²SCAN": 2.77}, "absorbed_light_that_frees_the_carrier_eV": {"HSE06": 4.9, "DD-r²SCAN": 5.31, "HISS": 5.44, "r²SCAN": 4.19}}, "hole_capture": {"reaction": "Sr_Hf–H_i(-3) + h⁺ → Sr_Hf–H_i(-2)", "centre": "attractive", "energy_released_eV": {"HSE06": 2.49, "DD-r²SCAN": 2.81, "HISS": 3.05, "r²SCAN": 1.7}, "emitted_light_eV": {"HSE06": 0.72, "DD-r²SCAN": 1.02, "HISS": 1.05, "r²SCAN": 0.28}}, "agreement_between_methods": {"the_level_lies": {"in the gap's lower half": "HSE06, DD-r²SCAN, HISS and r²SCAN"}, "the_electron's_capture_is": {"not inverted": "HSE06, DD-r²SCAN and HISS"}, "the_hole's_capture_is": {"inverted": "HSE06, DD-r²SCAN and HISS"}}, "atoms_in_HSE06": {"orbital_that_takes_the_carrier": "By Löwdin's projections at x = 0.57 and one k-point, which can make like atoms differ, it has 31% on H1 (mostly s), 24% on O1 (mostly p) and 12% on Zr2 (mostly d), and 2% on the half of the atoms that is furthest from the defect.", "bonds_and_near_distances_that_change_most_Å_from_-2_to_-3": ["O1–H1 1.009 → 2.254", "Zr3–O1 3.227 → 2.232", "Zr2–H1 2.671 → 2.019", "Zr1–H1 2.566 → 3.144", "H1–Hf1 2.404 → 2.059", "Hf3–O13 3.262 → 2.990"], "columns": "atom | place at x = 0, in Å from the defect's middle | move to x = 1, in Å | moments at x = 0 and 1, in μB | Bader charges likewise", "nearest_atoms": ["H1 | -0.17 -1.16 -0.11 | -0.14 -0.20 0.64 | 0.08 0.00 | 0.41 -0.56", "Sr1 | 0.17 1.16 0.11 | -0.06 -0.19 -0.02 | 0.03 0.00 | 1.58 1.58", "O1 | -0.74 -0.74 -0.82 | -0.47 0.34 -0.47 | 0.08 0.00 | -1.31 -1.37", "O2 | -1.34 2.27 1.43 | -0.01 -0.04 -0.02 | 0.00 0.00 | -1.37 -1.38", "O3 | 1.20 -2.60 -1.26 | 0.01 0.04 -0.02 | 0.01 0.00 | -1.40 -1.40", "O4 | 1.53 2.62 1.43 | -0.03 -0.07 -0.02 | 0.00 0.00 | -1.38 -1.38", "O5 | 2.06 0.01 -0.83 | -0.01 -0.02 -0.02 | 0.00 0.00 | -1.36 -1.37", "Hf1 | -2.52 -1.66 0.05 | 0.20 0.08 0.05 | 0.04 0.00 | 2.76 2.71", "O6 | 1.41 2.64 -1.32 | -0.03 -0.05 0.02 | 0.00 0.00 | -1.39 -1.39", "O7 | 0.78 0.17 2.23 | -0.02 -0.04 0.04 | 0.02 0.00 | -1.36 -1.34", "O8 | -1.52 2.24 -1.30 | -0.01 0.05 0.01 | 0.00 0.00 | -1.38 -1.36", "O9 | -1.42 -3.01 -1.25 | 0.07 0.05 0.02 | 0.00 0.00 | -1.39 -1.40", "Zr1 | -0.12 -1.64 -2.63 | -0.07 0.07 0.03 | 0.03 0.00 | 2.71 2.72", "O10 | 1.48 -2.63 1.29 | 0.00 0.01 0.01 | 0.03 0.00 | -1.41 -1.39", "O11 | -1.29 -3.06 1.30 | -0.02 -0.08 0.05 | 0.04 0.00 | -1.42 -1.39", "O12 | -1.92 -0.54 1.76 | -0.04 -0.03 0.15 | 0.02 0.00 | -1.39 -1.37", "Zr2 | -0.15 -1.58 2.53 | -0.02 -0.02 0.01 | 0.40 0.00 | 2.41 2.65", "Hf2 | 0.17 -3.93 0.04 | 0.01 0.04 -0.01 | 0.04 0.00 | 2.75 2.77", "O13 | -1.90 -0.59 -3.25 | 0.03 0.10 -0.33 | 0.00 0.00 | -1.37 -1.35", "Zr3 | -2.78 1.12 -2.51 | 0.10 -0.18 0.17 | 0.01 0.00 | 2.73 2.73", "Hf3 | 0.21 1.12 -5.06 | -0.03 -0.01 0.01 | 0.00 0.00 | 2.77 2.77"]}, "host_crystal": {"primitive_cell_Å": ["0.0000 5.0511 0.0000", "-0.0077 0.0000 5.0781", "5.2654 0.0000 -0.0080"], "supercell_matrix": [[-2, 1, -1], [1, -2, -1], [-1, -2, 1]], "nearest_image_Å": 12.5, "means_over_directions_in_r²SCAN": {"optical_permittivity": 4.88, "static_permittivity": 23.6, "mean_longitudinal_optical_phonon_meV": 83}, "masses_of_one_band_and_valley_in_HSE06": {"electron": {"density_of_states": 1.8, "harmonic_mean": 1.8}, "hole": {"density_of_states": 2.5, "harmonic_mean": 1.7}}}, "notes_on_the_results": {"notes_with_values_in_HSE06_unless_they_name_another_method": ["Sr_Hf–H_i(-2) is never the lowest charge (a negative U), by at least 1.57 eV: -1 and -3 are equal at 4.06 eV from the valence band's edge.", "At the other charge's structure Sr_Hf–H_i(-3) has a lower electronic state than the one whose values are given: by 0.08 eV in HSE06 (net spin 0 μB), 0.15 eV in DD-r²SCAN (net spin 0 μB) and 0.21 eV in HISS (net spin 0 μB).", "In HSE06, DD-r²SCAN, HISS and r²SCAN the two states didn't keep one localised orbital and their own minima along the line, so there are no curves."]}, "run_times": ["HSE06 relaxation and search for lower electronic states in our DFT code, 3 runs (145 atoms): 40 to 64 s each on one H100.", "HSE06 in our DFT code: both charges' relaxations, the points of both curves, and the searches for lower electronic states (145 atoms): 262 s on one H100.", "HSE06 relaxation of the perfect supercell, and band edges in the primitive cell, in our DFT code (144 atoms): 24 s on one H200.", "HSE06 electron–phonon couplings with the band edges in our DFT code (145 atoms): 63 s on one H100.", "DD-r²SCAN in our DFT code: both charges' relaxations, the points of both curves, and the searches for lower electronic states (145 atoms): 282 s on one H100.", "DD-r²SCAN relaxation of the perfect supercell, and band edges in the primitive cell, in our DFT code (144 atoms): 24 s on one H200.", "HISS in our DFT code: both charges' relaxations, the points of both curves, and the searches for lower electronic states (145 atoms): 317 s on one H100.", "HISS relaxation of the perfect supercell, and band edges in the primitive cell, in our DFT code (144 atoms): 34 s on one H200.", "r²SCAN in our DFT code: both charges' relaxations, the points of both curves, and the searches for lower electronic states (145 atoms): 1,166 s on 32 vCPUs (AMD EPYC 9755).", "r²SCAN relaxation of the perfect supercell, and band edges in the primitive cell, in our DFT code (144 atoms): 17 s on 32 vCPUs (AMD EPYC)."]}